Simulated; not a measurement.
{"formula": "KThSb2Se6", "space_group": "P2_1/c", "property": "refractive index and optical absorption", "method": {"name": "r²SCAN+rVV10 by independent particles, moved to HSE06's gap, without excitons, local fields, phonons or spin–orbit coupling", "program": "dft", "known_error": "In our tests on 54 crystals with direct gaps over 1.2 eV, it missed the refractive index measured below the gap by 3% on average, while Abbe numbers were about a quarter too high, and absorption near the edge was often only half the measured."}, "notes": ["Local fields, which are strong in a molecule or a molecular ion, would lower the index most along its bonds, and can halve the birefringence. If p, d or f levels of Sb form a band edge, spin–orbit coupling mixes them, which can shrink the spread between polarisations.", "The onsets share the error of HSE06's gap. In our tests on 150 semiconductors to which it gave 1 to 4 eV, HSE06 missed the measured gap by 0.3 eV on average, and was up to about 1 eV too narrow in ionic ones.", "Coordinates of k are in the reciprocal axes of the conventional cell.", "The remaining notes are on the crystal's structure and ground state.", "Without spin–orbit coupling, a narrow gap in r²SCAN+rVV10 of a compound of Sb, Te, Hg or Tl can be too wide as well as too narrow."], "structure": {"cell": {"a": 4.276, "b": 15.122, "c": 17.005, "beta": 92.5}, "sites": [["K", "4e", 0.2363, 0.2135, 0.327], ["Th", "4e", 0.1993, 0.129, 0.5914], ["Sb", "4e", 0.2252, 0.6259, 0.4744], ["Sb", "4e", 0.2504, 0.5247, 0.7026], ["Se", "4e", 0.1636, 0.5319, 0.1988], ["Se", "4e", 0.18, 0.0831, 0.9079], ["Se", "4e", 0.2287, 0.1708, 0.1274], ["Se", "4e", 0.2877, 0.6725, 0.7873], ["Se", "4e", 0.2881, 0.7067, 0.0171], ["Se", "4e", 0.32, 0.014, 0.4409]], "relaxed_in": "r²SCAN+rVV10", "starting_structure": "a calculated one from the Materials Project"}, "values": {"refractive_index_at_long_wavelengths": 3.47, "electronic_permittivity": 12.0, "refractive_index_at_589_nm": 3.99, "refractive_index_at_589_nm_by_polarisation": {"at 26° from c": 3.95, "along b": 3.75, "at 24° from a": 4.43}, "birefringence_at_long_wavelengths": 0.816, "birefringence_at_589_nm": 0.68, "abbe_number": null, "onset_of_direct_absorption_at_1_per_μm_eV": 1.51, "onset_above_band_gap_eV": 0.39, "onset_of_direct_absorption_at_10_per_μm_eV": 1.64, "direct_absorption_at_589_nm_per_μm": 16, "efficiency_of_an_ideal_solar_cell_0.5_μm_thick_by_direct_absorption_percent": 21.4}, "ground_state": {"method": "r²SCAN+rVV10", "program": "dft", "energy_above_hull_meV_per_atom": 0, "magnetic_order": "none"}, "notes_on_the_results": {"notes": ["Every transition is moved up by 0.40 eV, which makes the least direct gap 1.51 eV, as in HSE06. The band gap in HSE06 is 1.12 eV, and without phonons nothing is absorbed between the two.", "The transition across r²SCAN+rVV10's least direct gap, at a point near k = (0.45, 0.02, −0.26), is allowed: its Kane energy 2|p|²/m is 1.12 eV, as a mean over polarisations. That is summed over the 2 transitions within about 0.03 eV of the lowest.", "Some polarisation reaches 1 per μm at 1.51 eV, and at 1.72 eV all of them do, a spread of 0.22 eV. The first polarisation lies at 45° from a and the last at 41° from a, 86° apart.", "Up to 9 eV, the mean ε₂, smoothed by 0.1 eV, has a peak of 16 at 2.8 eV.", "Light of 589 nm lies above the direct gap, so the index there is the real part of a complex one, which we haven't tested and which can change fast with the wavelength. The mean index doesn't rise from 656 nm to 486, where it is 4.36 and 4.13, so it has no Abbe number.", "Sunlight (AM1.5G) offers 43.7 mA/cm² above the band gap of 1.12 eV, of which a film 500 nm thick on a mirror, with no reflection at its front, absorbs 28.4 by direct transitions. With only the radiative loss of a perfect absorber with that gap, a film's efficiency would be 21.4%. With so indirect a gap a real film also absorbs with a phonon's help, as silicon does, and could be far more efficient."]}, "run_times": {"this_property": ["HSE06 single point with band energies (40 atoms, 6 k-points, bands at 9 k-points): 2.4 min on 32 vCPUs (Intel Xeon).", "r²SCAN+rVV10 single point with independent-particle optics (40 atoms, 32 k-points, 537 bands, k·p interpolation between the k-points): 3.2 min on 16 vCPUs (Intel Xeon).", "r²SCAN+rVV10 single point with independent-particle optics (40 atoms, 32 k-points, 1 k-point for the optics, 109 empty bands): 2.3 min on 16 vCPUs (Intel Xeon).", "Together these used 2.7 vCPU-hours."]}}